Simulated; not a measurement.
{"defect": "a vacancy of O", "place": "2.1 Å into the amorphous HfO₂ from interface 1, monolayer MoS₂ under amorphous HfO₂", "stack": "amorphous HfO₂ on monolayer MoS₂", "series": ["the O vacancy in a stack of amorphous HfO₂ on monolayer MoS₂, by its depth at interface 1, monolayer MoS₂ under amorphous HfO₂"], "model": "The clean cell has 198 atoms and is 12.7 × 11.0 Å in the plane. It repeats 6 Å of monolayer MoS₂ and 13 Å of amorphous HfO₂, with no vacuum. The periodic stack alternates unstrained monolayer MoS₂ with amorphous HfO₂, whose outermost O atoms are 11 Å apart, across van der Waals gaps. One S atom has a weak bond of 2.9 Å to an exposed Hf. The oxide's faces have 2.9 hydroxyl groups per nm². The oxide was melted and quenched alone, between flat walls, on the learned potential NEP89, and then annealed on the learned potential PET-MAD, while a restraint kept the film from polarising along the normal. This one was chosen from 8 that r²SCAN+rVV10 relaxed, by their energies, gaps, built-in fields and odd coordinations. r²SCAN+rVV10 aged it by keeping whichever of 252 local disturbances lowered it without ordering the glass further, and relaxed its atoms and its period. It is one model of many possible local structures.", "method": "Plane-wave PAW DFT in our DFT code, with waves that fade out about a cutoff of 510 eV and end at 561, the one k-point (¼, ¼, ¼) and 0.01 eV of Gaussian smearing. The meta-GGA r²SCAN and the screened hybrid HSE06 each relaxed all the atoms, at a fixed lattice. In this stack r²SCAN has rVV10 and HSE06 has D3(BJ), and the others have no dispersion. In the model that corrects for periodic images, the sheet has its bulk crystal's permittivities over one layer's spacing, and a further 0.6 Å of vacuum, with smoothed edges, parts it from the insulator on each side. That width was fitted to the far atoms' potentials in 58 charged states of such stacks with glasses, and in five with h-BN. The learned potential PET-MAD, which knows no charge, relaxed 36 starts near this site and proposed 10 forms. Rough neutral single points, and then the relaxed states' orbitals, suggested which charges could be stable with the Fermi level between about -0.8 and 3.7 eV on HSE06's scale below. No charge past ±4 was tried, nor past ±2 in a cell that differs from the clean one only by an O atom or an added H. r²SCAN relaxed the likeliest forms, and some that were built by rule, with the charge +2, +1 or 0. In each charge that it held, it also relaxed any new form among the lowest two that another learned potential found from those forms and 32 or more distortions. That search had two rounds, whose starts and forms are counted together, repeats included. The second had more and other distortions, and handed up to twice as many forms to r²SCAN. HSE06 relaxed the lowest of them and further starts, with the charge +2 or 0. Each charge's lowest state was then solved again, in every functional, with a free spin and a search for lower electronic states. A charge counts only if it stays at the defect. Its periodic images are removed by this study's own solution of Komsa and Pasquarello's model, with a Gaussian charge and a fitted dipole between layers of calculated permittivity, lined up at the far atoms. As a check, HSE06 relaxed each state again in a cell of twice the area, without that search. A layer's band edges are calculated apart, in the same functional on a k-mesh, and lined up by the potential at its inner atoms. They are the bulk material's, and lack a thin layer's confinement, though a monolayer's are those of the lone sheet. A crystal's have r²SCAN's shift from spin–orbit coupling, which nothing else has, and a glass's lie in the tails of its bands. No energy has vibrations or temperature.", "known_errors": "Against 10 measured levels of dangling bonds at Si and SiC under SiO₂, HSE06 was 0.58 eV off on average (28% of the gap). That failed our check, as it did no better between like cases than predicting no change. On Si its +1/0 levels were on average 0.31 eV too low (28%), and its 0/−1 levels 0.13 eV too high (12%). On SiC those of a C adatom over a second-layer C, which may not be the measured centre, were 2.01 eV too high (62%). Against 46 measured levels of main-group defects in bulk crystals, placed in the middle of such stacks' channels, HSE06 gave a value for 43, and was 0.13 eV off on average (7% of the gap). That missed our marks, but beat predicting no change between like cases. Against 24 measured levels of transition metals placed likewise, HSE06 was 0.18 eV off on average (13% of the gap). That passed our check. Against 9 measured levels in insulators, which are less surely assigned, HSE06 gave a value for 7, and was 0.54 eV off on average (8% of the insulator's calculated gap), mostly too low. That missed our marks, but beat predicting no change between like cases. Against 36 measured valence offsets at insulators, HSE06 was 0.73 eV off on average (36% of their size), mostly too low. That missed our marks, but beat predicting no change between like cases. HSE06's isotropic hyperfine couplings were a median of 22% from 9 measured ones. That missed our marks, but beat predicting no change between like cases. A 4×4 k-mesh moved r²SCAN's formation energies of seven defects by up to 0.03 eV (about 1%) in a stack on Si that is 12 Å wide, and a Si vacancy's by 0.18 eV (about 5%) in one of 11 Å. The search for forms had one round unless the method says two, and it can miss a lower one, above all in a glass. After one round, a harder search put some charge over 0.1 eV lower in r²SCAN in 18 of 70 random defects, by 0.55 eV on average (19% of those formation energies) and up to 1.3. After two, a third round did so in 8 of 50 others, by 0.47 eV on average (23% of those formation energies) and up to 1.0. A state with fewer than two unpaired electrons had our DFT code's light search for lower electronic states, and its standard one lowered none of 180 such states. In 139 defects, VASP's r²SCAN levels on the same structures differed by 0.02 eV on average (0.8% of the first layer's HSE06 gap).", "notes": ["In charge +2 the atoms ended in different forms in HSE06 and r²SCAN, so part of their difference is one of structure.", "No vacancy was annealed. An ionic glass can close up around an ionised one, so charge +2 may reach lower forms, which would raise its levels. In two bulk cells of amorphous IGZO, anneals gained 0.5 to 0.9 eV, though much of that may have been the glass's own ageing.", "None of the other charges that were tried gave HSE06 a deep level in that range. This cell can't show a shallow level.", "The defect may have further levels in its own layer's wider gap, since a charge whose orbital lies in the bands of monolayer MoS₂ can't be kept on it here."], "conventions": "Edges, levels and orbitals count from each functional's own valence edge of monolayer MoS₂, where that layer comes nearest to the defect. A formation energy has the Fermi level there, and exchanges atoms with O₂ molecules. Atoms keep their numbers in the clean stack. The near atoms' places count from the defect's centre, with z across the layers. Each is at its periodic image nearest that, so a bond may cross the cell's edge. An IAO charge is an atom's charge in our DFT code's intrinsic atomic orbitals.", "the_site_in_the_clean_stack_in_HSE06": {"atoms": [{"atom": "O124", "bonds_angstrom": ["Hf 2.104", "Hf 2.111", "Hf 2.157"], "bond_angles_degrees": [97.3, 108.5, 146.5], "iao_charge": -0.79}], "distances_between_its_neighbours_angstrom": [3.2, 3.42, 4.08]}, "band_edges_eV": {"HSE06": {"monolayer MoS₂": {"valence": 0.0, "conduction": 2.12}, "amorphous HfO₂": {"valence": -0.83, "conduction": 4.72}}, "HISS": {"monolayer MoS₂": {"valence": 0.0, "conduction": 2.14}, "amorphous HfO₂": {"valence": -1.27, "conduction": 5.09}}, "TASK": {"monolayer MoS₂": {"valence": 0.0, "conduction": 1.76}, "amorphous HfO₂": {"valence": -0.37, "conduction": 4.95}}, "r²SCAN": {"monolayer MoS₂": {"valence": 0.0, "conduction": 1.73}, "amorphous HfO₂": {"valence": -0.43, "conduction": 3.99}}}, "lowest held charges as the Fermi level rises through the gap of monolayer MoS₂": {"HSE06": ["+2"], "HISS": ["+2"], "TASK": ["+2"], "r²SCAN": ["+2"]}, "charge_states": [{"charge": "+2", "formation_energy_eV": {"HSE06": -0.36, "HISS": -0.6, "r²SCAN": 0.6}, "in_HSE06": {"net_spin_moment_mu_B": 0, "atoms": [{"atom": "Hf53", "bonds_angstrom": {"O183": 1.927, "O110": 2.003, "O157": 2.016, "O120": 2.11, "O155": 2.297, "O180": 2.714}, "iao_charge": 1.58, "iao_charge_in_the_clean_stack": 1.6}, {"atom": "Hf73", "bonds_angstrom": {"O105": 1.957, "O178": 1.964, "O157": 1.987, "O170": 1.99, "O141": 2.231}, "iao_charge": 1.5, "iao_charge_in_the_clean_stack": 1.51}, {"atom": "Hf69", "bonds_angstrom": {"O160": 1.927, "O129": 1.999, "O190": 1.999, "O178": 2.098, "O166": 2.126}, "iao_charge": 1.55, "iao_charge_in_the_clean_stack": 1.56}, {"atom": "Hf60", "bonds_angstrom": {"O161": 1.948, "O170": 2.071, "O172": 2.089, "O126": 2.117, "O137": 2.134, "O169": 2.173}, "iao_charge": 1.53, "iao_charge_in_the_clean_stack": 1.52}, {"atom": "O157", "bonds_angstrom": {"Hf73": 1.987, "Hf53": 2.016}, "bond_angles_degrees": [153.4], "iao_charge": -0.79, "iao_charge_in_the_clean_stack": -0.81}, {"atom": "Hf93", "bonds_angstrom": {"O105": 2.074, "O110": 2.081, "O104": 2.091, "O102": 2.11, "O172": 2.114, "O180": 2.222, "O130": 2.412}, "iao_charge": 1.52, "iao_charge_in_the_clean_stack": 1.49}], "distances_across_the_defect_angstrom": {"Hf73–Hf69": 3.58, "Hf53–Hf73": 3.9, "Hf53–Hf69": 4.81}, "new_bonds_angstrom": {"Hf53–O180": 2.71, "Hf93–O130": 2.41}, "broken_bonds_angstrom": {"Hf60–O157": 3.12, "Hf93–O157": 2.94}, "largest_move_of_a_host_atom_angstrom": {"within 5 Å": 0.96, "beyond": 1.19}, "included_correction_for_periodic_images_eV": 0.19, "near_atoms_angstrom": {"O157": [1.67, -0.24, 0.33], "Hf73": [0.87, -2.05, 0.54], "O178": [-0.88, -2.11, -0.35], "Hf53": [1.63, 1.77, 0.44], "Hf69": [-2.44, -0.76, 0.06], "O183": [0.09, 2.54, -0.44], "O110": [0.76, 1.56, 2.23], "O105": [0.68, -1.54, 2.42], "O160": [-2.66, 0.86, -0.95], "O129": [-1.99, -0.88, 2.01], "O95": [-2.25, 2.16, 1.37], "S7": [-0.67, 0.23, -3.62], "Hf93": [1.73, 0.04, 3.26], "Hf77": [-1.52, 3.58, 0.06], "O170": [2.48, -3.18, 0.23], "Hf86": [-1.09, -1.82, 3.55], "O190": [-3.32, -2.49, -0.43], "O141": [0.16, -4.04, 1.25], "O155": [3.8, 1.87, -0.3], "O137": [4.0, -1.32, -0.86], "O166": [-4.19, -0.04, 1.03], "O180": [3.25, 1.52, 2.59], "O120": [2.36, 3.52, 1.36], "O130": [-0.29, -0.32, 4.52], "O172": [3.47, -1.09, 2.85], "Hf60": [4.03, -2.13, 1.12], "O104": [1.73, 1.44, 4.81], "O126": [5.27, -0.41, 1.15], "O102": [2.08, -1.11, 4.99], "O169": [3.34, -3.56, 2.6], "O161": [5.6, -3.27, 1.18]}}, "change of HSE06's formation energy in a cell of twice the area, eV": -0.1, "higher_forms_without_the_electronic_search": {"r²SCAN": [{"eV_higher": 0.04, "net_spin_moment_mu_B": 0, "new_bonds_angstrom": {"Hf53–O180": 2.67, "Hf93–O130": 2.46}, "broken_bonds_angstrom": {"Hf60–O157": 2.97}}, {"eV_higher": 0.08, "net_spin_moment_mu_B": 0, "new_bonds_angstrom": {"Hf53–O180": 2.69, "Hf93–O130": 2.39}, "broken_bonds_angstrom": {"Hf60–O157": 3.18, "Hf93–O157": 3.03}}, {"eV_higher": 0.5, "net_spin_moment_mu_B": 0, "new_bonds_angstrom": {"Hf50–O115": 2.6, "Hf58–O159": 2.28, "Hf63–O168": 2.44, "Hf69–O95": 2.01, "Hf75–O99": 2.51, "Hf75–O132": 2.68, "Hf77–O160": 2.15}, "broken_bonds_angstrom": {"Hf50–O151": 3.17, "Hf58–O141": 2.88, "Hf63–O178": 4.16, "Hf69–O190": 2.96, "Hf74–O143": 3.39, "Hf75–O95": 3.26, "Hf89–O161": 3.04}}]}}], "to_add_to_HSE06's_formation_energies_eV": {"with O from amorphous HfO₂ that is in equilibrium with the element Hf": -5.25}, "charges_tried_and_not_held": {"HSE06": {"0": "an electron lay in the stack's own empty states, wholly or in part"}, "r²SCAN": {"+1": "an electron lay in the stack's own empty states, wholly or in part", "0": "an electron lay in the stack's own empty states, wholly or in part"}}, "agreement_of_the_functionals": {"formation_energies_of_one_sign": "0 of 1"}, "run_times": ["r²SCAN relaxation in our DFT code, 10 runs (197 to 198 atoms): 98 to 1,335 s each on 16 vCPUs (AMD EPYC, Intel Xeon).", "search of the defect's forms with the learned potential PET-MAD, 2 runs (197 atoms): 390 to 504 s each on 16 vCPUs (AMD EPYC).", "r²SCAN single point with a search for lower states in our DFT code, 3 runs (197 to 198 atoms): 454 to 873 s each on 16 vCPUs (AMD EPYC, Intel Xeon).", "r²SCAN rough single points on the proposed forms in our DFT code, 3 runs (197 atoms): 34 to 179 s each on 16 vCPUs (AMD EPYC, Intel Xeon).", "relaxations with a learned potential, and not DFT, 2 runs (197 atoms): 5 to 18 s each on one shared H100.", "HSE06 relaxation in our DFT code, 4 runs (197 to 198 atoms): 648 to 2,270 s each on 16 vCPUs (AMD EPYC, Intel Xeon).", "HSE06 single point with a search for lower states in our DFT code, 2 runs (197 to 198 atoms): 53 to 58 s each on one H200.", "HISS single point with a search for lower states in our DFT code (197 atoms): 78 s on one H200.", "HISS single point with a search for lower states in our DFT code (198 atoms): 92 s on one H100.", "TASK single point with a search for lower states in our DFT code, 2 runs (197 to 198 atoms): 451 to 770 s each on 16 vCPUs (AMD EPYC).", "HSE06 relaxation in our DFT code, 2 runs (395 to 396 atoms): 50 to 52 s each on one H200."]}